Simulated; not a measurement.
{"formula": "NiIn2SnTe", "space_group": "P4/mmm", "property": "Mössbauer parameters", "of": {"nucleus": "119Sn"}, "method": {"name": "r²SCAN+rVV10", "program": "dft", "known_error": "In our tests its isomer shifts missed 27 measured ones by 0.12 mm/s on average, and its splittings were typically a quarter off, and too large for tin(II)."}, "notes": ["The parameters are for atoms at rest. Velocities are for the γ ray of 23.87 keV. The splitting has the sign of eQVzz, for the excited level's tabulated quadrupole moment Q of −132 mb (Stone, IAEA, INDC(NDS)-0833, 2021).", "The isomer shift is against CaSnO₃ or SnO₂, from the density at the nucleus by a straight line that is fitted to the measured shifts of 27 sites. How well it ranks similar crystals hasn't been tested.", "Spin–orbit coupling is left out, which can move the gradients at and beside In, Sn and Te. In our tests it moved some heavy elements' by next to nothing, and Bi's in Bi₂Se₃ by over half."], "values": {"sites": {"Sn": {"isomer_shift_mm_per_s": 2.73, "quadrupole_splitting_mm_per_s": 4.04, "Vzz_1e21_V_per_m2": -48.8, "asymmetry": 0, "Vzz_axis": "along c (towards a neighbouring Ni)"}}}, "structure": {"cell": {"a": 5.011, "c": 4.909}, "sites": [["Ni", "1a", 0, 0, 0], ["In", "2f", 0, 0.5, 0], ["Sn", "1b", 0, 0, 0.5], ["Te", "1d", 0.5, 0.5, 0.5]], "relaxed_in": "r²SCAN+rVV10", "starting_structure": "a calculated one from the Alexandria database"}, "ground_state": {"method": "r²SCAN+rVV10", "program": "dft", "energy_above_hull_meV_per_atom": 139, "magnetic_order": "none"}, "notes_on_the_results": {"notes": ["By Löwdin's projections, Sn's valence shell holds 1.61 s and 2.22 p electrons, of which the p orbital along the axis of Vzz holds 1.02 electrons, and the two across it 0.60 each on average. These counts move charge from anions to cations, so they compare only between sites with like neighbours, and to about 0.03 electron. In our tests such counts followed large changes of a gradient, but not always those of about 10%. In a few test crystals an s electron was worth about +3.6 mm/s of shift, and a p electron −0.4."]}, "run_times": {"this_property": ["r²SCAN+rVV10 single point with electric field gradients (5 atoms, 3,168 k-points): 14 s on 16 vCPUs (Intel Xeon).", "r²SCAN+rVV10 single point with electric field gradients (5 atoms, 1,458 k-points): 23 s on 4 vCPUs (Intel Xeon).", "r²SCAN+rVV10 single point (5 atoms, 686 k-points): 20 s on 4 vCPUs (Intel Xeon).", "Together these used 6.6 vCPU-minutes."]}}